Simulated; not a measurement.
{"formula": "MoS2", "space_group": "P6_3/mmc", "property": "a dopant's or impurity's charge states, levels and formation energy", "of": {"defect": "Au on Mo's site"}, "series": ["Guests on Mo's site in MoS2 (P6_3/mmc)", "Au on Mo's site in different crystals"], "results": {"r²SCAN+rVV10": {"method": {"name": "r²SCAN+rVV10 supercell at one k-point, searched from several starting structures in PBEsol, corrected for its size, and set against HSE06's band edges, with the energies of the states that are stable or nearly so from a larger supercell of 114 atoms at four k-points", "program": "VASP 6.6.1 for the supercells and the alignment of the band edges, and our DFT code for the host's permittivities, gap in HSE06 and competing phases, with our own scripts for the search, the relaxations and the size correction", "known_error": "As it's run here, against 33 measured levels of 4d and 5d metals on a site (21 in Si or Ge), this method was 0.18 eV off on average, or 14% of the gap (35% at worst), and mostly too high, where guessing mid-gap is 26% off. Any that it didn't find in the gap (5) count as at its edge. That passed our mark. The tests of the method as it's run here weren't blind: the calculation, and our rules for which values count, were refined after results on those cases had been seen, though nothing was fitted to them. Formation energies were checked only for 8 interstitial 3d metals in Si, and were 0.43 eV (16%) from measured ones on average, and mostly too low.", "formation_energies": "They are VASP's, all lowered by 0.02 eV, which is our DFT code's difference from it on single points at a charge of −1, each with its own elements. That is because VASP's PAW files here are lighter."}, "values": {"host_band_gap_in_HSE06_eV": 1.48, "stable_charges": [1, 0, -1, -2], "transition_levels": [{"charges": "+1/0", "above_valence_band_eV": 0.18, "below_conduction_band_eV": 1.29}, {"charges": "0/-1", "above_valence_band_eV": 0.73, "below_conduction_band_eV": 0.75}, {"charges": "-1/-2", "above_valence_band_eV": 1.12, "below_conduction_band_eV": 0.35}], "formation_energy_with_fermi_level_at_valence_band_top_eV": {"+1": 4.05, "0": 4.24, "-1": 4.97, "-2": 6.09}, "formation_energy_with_fermi_level_in_mid_gap_eV": 4.23, "growth_for_these_energies": {"favours_the_defect": "most", "chemical_potentials_from_elements_at_0_K_eV": {"Au": -0.18, "Mo": -2.97}, "in_equilibrium_with": ["elemental S", "solid AuS from our own calculations"]}, "unpaired_electrons": {"+1": 0, "0": 1, "-1": null, "-2": 1}, "capture_of_a_carrier": {"check_of_the_relaxation_energy": {"method": "r²SCAN+rVV10 in VASP, on its own structures, corrected for each cell's size", "in_the_first_supercell_at_one_k_point_eV": 0.06, "in_114_atoms_with_four_k_points_eV": 0.04}, "charge_before": 0, "captures": "electron", "zero_phonon_line_eV": 0.75, "relaxation_energy_eV": 0.06, "mean_phonon_energy_meV": null, "huang_rhys_factor": null, "classical_barrier_to_nonradiative_capture_eV": null, "emission_peak_if_radiative_eV": 0.69, "emission_width_at_300_K_eV": 0.13}}, "bader_charges": {"method": "Bader's partition of r²SCAN+rVV10's density in our DFT code, on VASP's structures and spins, in units of e. They are usually much smaller than formal charges.", "by_the_cell's_charge": {"+1": {"guest": 0.29, "atom_that_it_replaces": 1.32, "nearest_neighbours": [{"element": "Mo", "count": 2, "mean_charge": 1.39, "in_the_perfect_crystal": 1.32}, {"element": "S", "count": 5, "mean_charge": -0.47, "in_the_perfect_crystal": -0.66}]}, "0": {"guest": 0.31, "atom_that_it_replaces": 1.32, "nearest_neighbours": [{"element": "Mo", "count": 2, "mean_charge": 1.37, "in_the_perfect_crystal": 1.32}, {"element": "S", "count": 4, "mean_charge": -0.47, "in_the_perfect_crystal": -0.66}]}, "−1": {"guest": 0.31, "atom_that_it_replaces": 1.32, "nearest_neighbours": [{"element": "Mo", "count": 2, "mean_charge": 1.34, "in_the_perfect_crystal": 1.32}, {"element": "S", "count": 4, "mean_charge": -0.5, "in_the_perfect_crystal": -0.66}]}, "−2": {"guest": 0.3, "atom_that_it_replaces": 1.32, "nearest_neighbours": [{"element": "Mo", "count": 2, "mean_charge": 1.31, "in_the_perfect_crystal": 1.32}, {"element": "S", "count": 4, "mean_charge": -0.54, "in_the_perfect_crystal": -0.66}]}}}, "second_code": {"method": "Our DFT code repeated the stable states in r²SCAN+rVV10 as single points on VASP's structures and spins, with its own PAW files and its own energies of the elements. It then searched each for a lower electronic state, with the spin free and the atoms held. The structures, the band edges, any change in a larger supercell and any hydrogen-like estimate are taken from the first calculation, so those aren't checked.", "levels_above_valence_band": {"(+1/0)": {"VASP_eV": 0.18, "dft_eV": 0.18, "difference_as_percent_of_the_gap": -0.3}, "(0/−1)": {"VASP_eV": 0.73, "dft_eV": 0.72, "difference_as_percent_of_the_gap": -0.8}, "(−1/−2)": {"VASP_eV": 1.12, "dft_eV": 1.1, "difference_as_percent_of_the_gap": -1.6}}, "formation_energy_from_the_elements_in_mid_gap": {"VASP_eV": 7.04, "dft_eV": 7.02, "difference_as_percent": -0.3}, "search_by_charge": {"+1": "It found no state more than 0.05 eV lower.", "0": "It found no state more than 0.05 eV lower.", "−1": "It found no state more than 0.05 eV lower.", "−2": "It found no state more than 0.05 eV lower."}}, "g0w0": {"method": "Our DFT code ran G₀W₀ from r²SCAN, without spin–orbit coupling, on the host's own cell, with a k-mesh of 5×5×2, and on the defect's closed shells, with the supercell's 54 sites and one k-point. A closed shell's quasiparticle gives the level with the atoms held, and our own code corrects that for the cell's size, taking its charge as a point. It also adds the change that treating the layers as dielectric slabs makes to r²SCAN+rVV10's level in that cell. VASP's energy of the relaxation that follows is added where an electron leaves, and subtracted where one arrives. A level that takes several electrons at once is the mean of its steps. These levels weren't converged in the cell's size or checked against measurements, and a d or f level can depend strongly on the functional from which G₀W₀ starts.", "host's_gap_eV": 1.41, "levels": {"(+1/0)": {"r²SCAN+rVV10's_level_as_percent_of_HSE06's_gap": 12, "G₀W₀'s_level_above_its_valence_band_eV": 0.06, "as_percent_of_its_gap": 4, "steps": [{"from_charge": 1, "to_charge": 0, "G₀W₀'s_level_with_the_atoms_held_eV": 0.22, "r²SCAN+rVV10's_relaxation_energy_eV": 0.09, "change_in_a_larger_supercell_eV": -0.07}]}, "(0/−1)": {"r²SCAN+rVV10's_level_as_percent_of_HSE06's_gap": 50, "doubt": "Our DFT code warned of this quasiparticle, or it mixes several of r²SCAN's orbitals.", "G₀W₀'s_level_above_its_valence_band_eV": 0.77, "as_percent_of_its_gap": 54, "steps": [{"from_charge": -1, "to_charge": 0, "G₀W₀'s_level_with_the_atoms_held_eV": 0.72, "r²SCAN+rVV10's_relaxation_energy_eV": 0.07, "change_in_a_larger_supercell_eV": -0.02}]}, "(−1/−2)": {"r²SCAN+rVV10's_level_as_percent_of_HSE06's_gap": 76, "G₀W₀'s_level_above_its_valence_band_eV": 1.08, "as_percent_of_its_gap": 76, "steps": [{"from_charge": -1, "to_charge": -2, "G₀W₀'s_level_with_the_atoms_held_eV": 1.23, "r²SCAN+rVV10's_relaxation_energy_eV": 0.04, "change_in_a_larger_supercell_eV": -0.12}]}}}}, "HSE06": {"method": {"name": "HSE06 supercell at one k-point, with the atoms relaxed from where r²SCAN+rVV10 left them after a search in PBEsol, and also from where the other hybrid did, and corrected for its size, with r²SCAN+rVV10's changes of energy in a larger supercell of 114 atoms at four k-points", "program": "Our DFT code, after the semilocal runs in VASP 6.6.1, with our own scripts for the search, the relaxations and the size correction", "known_error": "As it's run here, against 33 measured levels of 4d and 5d metals on a site (21 in Si or Ge), this method was 0.12 eV off on average, or 10% of the gap (32% at worst), and mostly too high, where guessing mid-gap is 26% off. Any that it didn't find in the gap (6) count as at its edge. That passed our mark. The tests of the method as it's run here weren't blind: the calculation, and our rules for which values count, were refined after results on those cases had been seen, though nothing was fitted to them."}, "values": {"host_band_gap_eV": 1.35, "stable_charges": [1, 0, -1, -2], "transition_levels": [{"charges": "+1/0", "above_valence_band_eV": 0.03, "below_conduction_band_eV": 1.32}, {"charges": "0/-1", "above_valence_band_eV": 0.61, "below_conduction_band_eV": 0.74}, {"charges": "-1/-2", "above_valence_band_eV": 0.97, "below_conduction_band_eV": 0.38}], "capture_of_a_carrier": {"check_of_the_relaxation_energy": {"method": "r²SCAN+rVV10 in VASP, on its own structures, corrected for each cell's size", "in_the_first_supercell_at_one_k_point_eV": 0.06, "in_114_atoms_with_four_k_points_eV": 0.04}, "charge_before": 0, "captures": "electron", "zero_phonon_line_eV": 0.74, "relaxation_energy_eV": 0.08, "mean_phonon_energy_meV": 29, "huang_rhys_factor": 2.9, "classical_barrier_to_nonradiative_capture_eV": 1.28, "emission_peak_if_radiative_eV": 0.66, "emission_width_at_300_K_eV": 0.16}}}, "DD-RSH-CAM": {"method": {"name": "DD-RSH-CAM supercell at one k-point, with the atoms relaxed from where r²SCAN+rVV10 left them after a search in PBEsol, and also from where the other hybrid did, and corrected for its size, with r²SCAN+rVV10's changes of energy in a larger supercell of 114 atoms at four k-points", "program": "Our DFT code, after the semilocal runs in VASP 6.6.1, with our own scripts for the search, the relaxations and the size correction", "known_error": "As it's run here, against 31 measured levels of 4d and 5d metals on a site (21 in Si or Ge), this method was 0.17 eV off on average, or 13% of the gap (32% at worst), and mostly too high, where guessing mid-gap is 25% off. Any that it didn't find in the gap (6) count as at its edge. That passed our mark. It gave no value for 2 more. The tests of the method as it's run here weren't blind: the calculation, and our rules for which values count, were refined after results on those cases had been seen, though nothing was fitted to them."}, "values": {"host_band_gap_eV": 1.38, "stable_charges": [1, 0, -1, -2], "transition_levels": [{"charges": "+1/0", "above_valence_band_eV": 0.05, "below_conduction_band_eV": 1.33}, {"charges": "0/-1", "above_valence_band_eV": 0.59, "below_conduction_band_eV": 0.79}, {"charges": "-1/-2", "above_valence_band_eV": 1.02, "below_conduction_band_eV": 0.36}], "capture_of_a_carrier": {"check_of_the_relaxation_energy": {"method": "r²SCAN+rVV10 in VASP, on its own structures, corrected for each cell's size", "in_the_first_supercell_at_one_k_point_eV": 0.06, "in_114_atoms_with_four_k_points_eV": 0.04}, "charge_before": 0, "captures": "electron", "zero_phonon_line_eV": 0.79, "relaxation_energy_eV": 0.04, "mean_phonon_energy_meV": null, "huang_rhys_factor": null, "classical_barrier_to_nonradiative_capture_eV": null, "emission_peak_if_radiative_eV": 0.74, "emission_width_at_300_K_eV": 0.11}}}}, "agreement": "The functionals r²SCAN+rVV10, HSE06 and DD-RSH-CAM agree that this defect can turn positive (a donor level) or negative (an acceptor level), and that it is stable at a charge of +1, 0, −1 and −2. A level counts here however deep it is, and needn't dope the crystal. Of the levels that can be compared, (+1/0) differs most: r²SCAN+rVV10, HSE06 and DD-RSH-CAM put it 12%, 2% and 4% of the way up their gaps, and differ by 10% of the gap. These results aren't independent: the hybrids start from r²SCAN+rVV10's structures and spins, or from each other's, and try no other charge, and r²SCAN+rVV10 takes HSE06's band edges.", "formation_energy_from_the_elements_in_mid_gap": {"about": "The guest comes from its element at 0 K, and any atom that it replaces returns to its own, so no compound limits their chemical potentials. The Fermi level is in the middle of HSE06's gap, and each method has its own lowest charge there. The elements have r²SCAN's structures and magnetic orders in each method, but for weak moments and moves worth under 0.05 eV, and any change that r²SCAN found in a larger supercell is added in each. Unless it's noted otherwise, the r²SCAN and rev-vdW-DF2 values are VASP's, shifted by our DFT code's difference from it on single points in r²SCAN. The HSE06 value comes from the same code and supercells as its levels, with no dispersion forces. The rev-vdW-DF2 value comes from single points in VASP on r²SCAN's structures and spins, at each charge within 0.5 eV of the lowest in r²SCAN. HSE06's and rev-vdW-DF2's formation energies haven't been checked against measurements. HSE06's value rests on elemental Mo, and a hybrid is poorly suited to a metal with partly filled d bands.", "r²SCAN+rVV10": {"program": "VASP, shifted towards our DFT code", "charge": -1, "energy_eV": 7.02}, "HSE06": {"program": "our DFT code", "charge": -1, "energy_eV": 7.32, "by_charge_with_fermi_level_at_valence_band_top_eV": {"+1": 7.36, "0": 7.39, "−1": 7.99, "−2": 8.96}}, "rev-vdW-DF2": {"program": "VASP, shifted towards our DFT code", "charge": -1, "energy_eV": 6.69}, "agreement": {"on_the_sign": "they agree", "spread_eV": 0.63, "spread_as_percent_of_the_mean_size": 9}}, "explaining_quantities": {"about": "These are for the first supercell, and the charges that came out stable, except those whose energy is only an estimate. Each functional relaxes from the last one's structure, and stops once it's predicted to gain under 8 meV more (16 in r²SCAN, after its first step), so distances may be a few hundredths of an Å off its own minimum, or still the last one's. One k-point can split bonds that should be equal, by as much as 6% for a soft centre in a narrow gap, and so a splitting of that size doesn't show a real distortion. A guest's move off its site may be false too. Orbitals are Kohn–Sham ones at the supercell's one k-point, which misses the band edges, and count from that functional's own valence-band top with no correction for the cell's charge, so they aren't transition levels. The nearest atoms needn't all be bonded.", "host_band_edges_on_r²SCAN+rVV10's_structure_with_the_mean_potentials_aligned": {"r²SCAN+rVV10": {"valence_band_top_eV": 0.0, "conduction_band_bottom_eV": 1.02}, "HSE06": {"valence_band_top_eV": -0.29, "conduction_band_bottom_eV": 1.19}}, "host_static_permittivity_in_r²SCAN_principal_values": [5.8, 14.8, 14.8], "r²SCAN+rVV10": {"moments_and_shares": "within VASP's atomic spheres", "nearest_atoms_of_the_replaced_atom_Å": {"S": [2.4, 2.4, 2.4, 2.4, 2.4, 2.41]}, "by_charge": {"+1": {"no_atom_moved_in_this_functional": true, "nearest_atoms_Å": {"S": [2.37, 2.37, 2.4, 2.4, 2.87, 2.92], "Mo": [2.83, 2.87]}, "guest_off_its_site_Å": 0.5, "largest_move_of_a_host_atom_Å": 0.26, "the_cell's_moment_μB": 0, "highest_filled_orbital": {"eV": -0.36, "percent_on_the_guest": 1}, "lowest_empty_orbital": {"eV": -0.07, "percent_on_the_guest": 7}}, "0": {"no_atom_moved_in_this_functional": true, "nearest_atoms_Å": {"S": [2.35, 2.35, 2.39, 2.39, 2.89, 2.91], "Mo": [2.82, 2.83]}, "guest_off_its_site_Å": 0.52, "largest_move_of_a_host_atom_Å": 0.2, "the_cell's_moment_μB": 1, "moment_on_the_guest_μB": 0.04, "highest_filled_orbital": {"eV": 0.02, "percent_on_the_guest": 6}, "lowest_empty_orbital": {"eV": 0.35, "percent_on_the_guest": 8}}, "-1": {"is_settled": false, "no_atom_moved_in_this_functional": true, "nearest_atoms_Å": {"S": [2.35, 2.36, 2.37, 2.38, 2.91, 2.91], "Mo": [2.79, 2.83]}, "guest_off_its_site_Å": 0.55, "largest_move_of_a_host_atom_Å": 0.15, "the_cell's_moment_μB": 0, "highest_filled_orbital": {"eV": 0.48, "percent_on_the_guest": 6}, "lowest_empty_orbital": {"eV": 0.79, "percent_on_the_guest": 9}}, "-2": {"no_atom_moved_in_this_functional": true, "nearest_atoms_Å": {"S": [2.35, 2.35, 2.37, 2.38, 2.92, 2.93], "Mo": [2.79, 2.82]}, "guest_off_its_site_Å": 0.57, "largest_move_of_a_host_atom_Å": 0.15, "the_cell's_moment_μB": 1, "moment_on_the_guest_μB": 0.07, "highest_filled_orbital": {"eV": 0.89, "percent_on_the_guest": 7}, "lowest_empty_orbital": {"eV": 1.13, "percent_on_the_guest": 9}}}}, "HSE06": {"moments_and_shares": "Hirshfeld's and Voronoi's, in our DFT code", "nearest_atoms_of_the_replaced_atom_Å": {"S": [2.39, 2.39, 2.39, 2.39, 2.39, 2.39]}, "by_charge": {"+1": {"nearest_atoms_Å": {"S": [2.35, 2.35, 2.38, 2.39, 2.86, 2.91], "Mo": [2.83, 2.88]}, "guest_off_its_site_Å": 0.5, "largest_move_of_a_host_atom_Å": 0.27, "the_cell's_moment_μB": 0, "highest_filled_orbital": {"eV": -0.39, "percent_on_the_guest": 0}, "lowest_empty_orbital": {"eV": 0.25, "percent_on_the_guest": 6}}, "0": {"nearest_atoms_Å": {"S": [2.34, 2.34, 2.37, 2.37, 2.89, 2.91], "Mo": [2.83, 2.84]}, "guest_off_its_site_Å": 0.52, "largest_move_of_a_host_atom_Å": 0.2, "the_cell's_moment_μB": 1, "moment_on_the_guest_μB": 0.04, "highest_filled_orbital": {"eV": -0.08, "percent_on_the_guest": 5}, "lowest_empty_orbital": {"eV": 0.77, "percent_on_the_guest": 8}}, "-1": {"nearest_atoms_Å": {"S": [2.34, 2.34, 2.36, 2.36, 2.9, 2.91], "Mo": [2.8, 2.83]}, "guest_off_its_site_Å": 0.55, "largest_move_of_a_host_atom_Å": 0.15, "the_cell's_moment_μB": 0, "highest_filled_orbital": {"eV": 0.46, "percent_on_the_guest": 5}, "lowest_empty_orbital": {"eV": 1.23, "percent_on_the_guest": 8}}, "-2": {"nearest_atoms_Å": {"S": [2.33, 2.33, 2.35, 2.35], "Mo": [2.8, 2.82]}, "guest_off_its_site_Å": 0.56, "largest_move_of_a_host_atom_Å": 0.15, "the_cell's_moment_μB": 1, "moment_on_the_guest_μB": 0.1, "highest_filled_orbital": {"eV": 1.0, "percent_on_the_guest": 6}, "lowest_empty_orbital": {"eV": 1.53, "percent_on_the_guest": 0}}}}, "DD-RSH-CAM": {"moments_and_shares": "Hirshfeld's and Voronoi's, in our DFT code", "nearest_atoms_of_the_replaced_atom_Å": {"S": [2.39, 2.39, 2.39, 2.39, 2.39, 2.39]}, "by_charge": {"+1": {"nearest_atoms_Å": {"S": [2.36, 2.36, 2.39, 2.39, 2.87, 2.92], "Mo": [2.84, 2.88]}, "guest_off_its_site_Å": 0.49, "largest_move_of_a_host_atom_Å": 0.27, "the_cell's_moment_μB": 0, "highest_filled_orbital": {"eV": -0.38, "percent_on_the_guest": 0}, "lowest_empty_orbital": {"eV": 0.29, "percent_on_the_guest": 6}}, "0": {"nearest_atoms_Å": {"S": [2.35, 2.35, 2.38, 2.38, 2.89, 2.91], "Mo": [2.83, 2.84]}, "guest_off_its_site_Å": 0.52, "largest_move_of_a_host_atom_Å": 0.21, "the_cell's_moment_μB": 1, "moment_on_the_guest_μB": 0.04, "highest_filled_orbital": {"eV": -0.06, "percent_on_the_guest": 5}, "lowest_empty_orbital": {"eV": 0.79, "percent_on_the_guest": 8}}, "-1": {"nearest_atoms_Å": {"S": [2.34, 2.35, 2.36, 2.37, 2.91, 2.92], "Mo": [2.8, 2.84]}, "guest_off_its_site_Å": 0.55, "largest_move_of_a_host_atom_Å": 0.15, "the_cell's_moment_μB": 0, "highest_filled_orbital": {"eV": 0.41, "percent_on_the_guest": 7}, "lowest_empty_orbital": {"eV": 1.24, "percent_on_the_guest": 4}}, "-2": {"nearest_atoms_Å": {"S": [2.34, 2.34, 2.36, 2.36, 2.91, 2.92], "Mo": [2.8, 2.83]}, "guest_off_its_site_Å": 0.55, "largest_move_of_a_host_atom_Å": 0.15, "the_cell's_moment_μB": 1, "moment_on_the_guest_μB": 0.09, "highest_filled_orbital": {"eV": 0.96, "percent_on_the_guest": 5}, "lowest_empty_orbital": {"eV": 1.55, "percent_on_the_guest": 0}}}}}, "structure": {"host": {"relaxed_in": "r²SCAN+rVV10", "relaxed_by": "our DFT code", "cell": {"a": 3.173, "c": 12.436}, "sites": [["Mo", "2c", "1/3", "2/3", 0.25], ["S", "4f", "1/3", "2/3", 0.6249]], "starting_structure": "a measured one from the Crystallography Open Database"}, "defect_in_r²SCAN+rVV10": {"supercell_vectors_Å": [[9.52, 0.0, 0.0], [4.76, 8.244, 0.0], [0.0, 0.0, 12.436]], "the_16_nearest_atoms_from_the_guest_by_charge_Å": {"+1": [["S", -1.76, -0.39, 1.54], ["S", -1.74, -0.38, -1.56], ["S", 1.68, -0.56, 1.61], ["S", 1.67, -0.56, -1.63], ["Mo", 1.58, -2.34, -0.02], ["S", -0.16, 2.41, 1.54], ["Mo", -1.75, -2.27, -0.02], ["S", -0.16, 2.43, -1.61], ["Mo", 3.11, 0.45, -0.02], ["Mo", -3.36, 0.55, -0.02], ["S", -0.12, -3.17, 1.53], ["S", -0.12, -3.16, -1.56], ["Mo", 1.39, 3.25, -0.03], ["Mo", -1.78, 3.27, -0.03], ["S", 3.01, 2.3, 1.52], ["S", 3.02, 2.3, -1.56]], "0": [["S", -1.72, -0.38, 1.56], ["S", -1.73, -0.38, -1.55], ["S", 1.72, -0.47, 1.59], ["S", 1.73, -0.48, -1.58], ["Mo", -1.69, -2.26, 0.0], ["Mo", 1.66, -2.29, 0.0], ["S", -0.06, 2.44, -1.56], ["S", -0.06, 2.44, 1.58], ["Mo", 3.24, 0.51, 0.01], ["Mo", -3.31, 0.57, 0.01], ["S", -0.04, -3.12, -1.54], ["S", -0.04, -3.12, 1.55], ["Mo", 1.52, 3.29, 0.01], ["Mo", -1.66, 3.31, 0.01], ["S", 3.12, 2.36, -1.53], ["S", 3.13, 2.35, 1.55]], "-1, not settled": [["S", -1.72, -0.38, 1.56], ["S", -1.72, -0.38, -1.57], ["S", 1.75, -0.41, 1.56], ["S", 1.75, -0.41, -1.55], ["Mo", -1.65, -2.25, 0.0], ["Mo", 1.71, -2.26, 0.0], ["S", -0.02, 2.45, -1.56], ["S", -0.01, 2.45, 1.57], ["Mo", -3.28, 0.58, 0.0], ["Mo", 3.3, 0.56, 0.0], ["S", 0.02, -3.09, 1.55], ["S", 0.02, -3.09, -1.54], ["Mo", 1.61, 3.3, 0.0], ["Mo", -1.58, 3.36, 0.0], ["S", -3.15, 2.41, -1.55], ["S", -3.15, 2.41, 1.55]], "-2": [["S", -1.72, -0.35, 1.56], ["S", -1.71, -0.35, -1.56], ["S", 1.74, -0.38, 1.56], ["S", 1.75, -0.38, -1.56], ["Mo", -1.66, -2.25, 0.0], ["Mo", 1.69, -2.25, 0.0], ["S", -0.01, 2.47, 1.56], ["S", -0.01, 2.47, -1.56], ["Mo", -3.3, 0.58, 0.0], ["Mo", 3.31, 0.56, 0.0], ["S", 0.01, -3.09, 1.54], ["S", 0.01, -3.09, -1.54], ["Mo", 1.59, 3.35, 0.0], ["Mo", -1.58, 3.38, 0.0], ["S", -3.16, 2.42, 1.54], ["S", -3.16, 2.42, -1.55]]}}}, "notes": {"on all the methods": ["Charges from +1 to −3 were calculated, in a supercell of 54 atoms whose images lie 9.5 Å apart. There, at one mean-value k-point, away from Γ, VASP relaxed 84 defect structures with PBEsol, and then, with r²SCAN+rVV10, the best at each charge that the defect held. A relaxation stops, often at its first step in the second functional, once it is predicted to gain under 4 meV more in the first or 8 meV in the second (16 after its first step), and that gain is counted. One that runs out of steps may have up to 50 meV left. The size correction (after Kumagai and Oba) uses a static permittivity of 5.8 to 14.8 by axis. That correction takes the crystal as uniform, and served for the search's comparisons of sites, structures and spins in PBEsol and r²SCAN+rVV10, and for relaxation energies. For the formation energies and levels it was then replaced, in each functional and supercell, by a like correction for a Gaussian charge in a stack of dielectric slabs, one for each layer, with 0.7 Å of vacuum between them and the same overall permittivities. That includes a dipole across the nearest gap between layers, whose size was matched to the far atoms' potentials. None of the tests against measurements used the slabs. Of the structures in PBEsol, 60 began from random distortions, at charges of +1, 0, −1, −2 and −3. Where PBEsol left other forms near the best there, the lowest few were relaxed in r²SCAN+rVV10 too. That stage found no clearly lower state that is counted. Since the first supercell's size can decide between close structures, five more of them, at charges of +1 and 0, were relaxed in r²SCAN+rVV10 in a larger one too. No clearly lower state came of that.", "Only the nearest neighbours are listed, so longer bonds may be left out.", "Every value leaves out spin–orbit coupling, which in r²SCAN+rVV10 hardly changes the host's gap. It is strong in the 5d shell of Au, so any level or spin that involves that shell is less sure.", "The host was relaxed with its symmetry kept. On a coarser k-mesh that both codes took, VASP's gap with the supercell's PAW files differs from our DFT code's in HSE06 by +0.013 eV (+0.9%), and in DD-RSH-CAM by +0.011 eV (+0.7%).", "DD-RSH-CAM's share of exact exchange comes from the electronic permittivity in r²SCAN, and wasn't made self-consistent. Fitted to the screening in the random-phase approximation on r²SCAN's bands, its inverse range is 1.39 Å⁻¹.", "The search can still miss a lower structure. In 91 settled defects of a random sample, twelve further random starting structures at each charge that they held lowered the least energy at some Fermi level by over 0.1 eV in 11, in r²SCAN's first supercell. The median of those falls was 0.4 eV (17% of the gap), and the largest 1.9 eV. Counting unstable charges too, 27 of 424 states fell by over 0.1 eV. This record's values include no such further random structures.", "To scale any error here, 0.1 eV is 6.8% of this crystal's gap in HSE06. The tests and other runs of ours that the methods' notes cite mostly used earlier builds of the programs."], "on r²SCAN+rVV10": ["Aligned by the mean electrostatic potential, HSE06's valence-band top lies 0.29 eV below r²SCAN+rVV10's, and its conduction-band bottom 0.17 eV above r²SCAN+rVV10's, whose gap is 1.02 eV with the supercell's settings. Unless it is said below, a deep level stays put while those edges move, so its depth changes by that edge's shift.", "With r²SCAN+rVV10, VASP also relaxed the states that are stable or nearly so in a larger supercell, of 114 atoms whose images lie 13.8 Å apart, and corrected them likewise. That changed their energies by +0.23 eV at +1, +0.16 eV at 0, +0.14 eV at −1, +0.02 eV at −2 and −0.14 eV at −3. In that cell they and the perfect crystal were last relaxed with four k-points in place of one, which by itself changed their energies by up to 0.05 eV. The results include those changes, while the structures and the relaxation that follows a capture are the first cell's. Any other charge takes the change of the nearest one that was repeated. Counting from the valence-band top, the first cell alone gave (+1/0) at 0.25 eV; (0/−1) at 0.75 eV; (−1/−2) at 1.24 eV. A still larger cell might move (−1/−2) and the formation energy by up to as much again, either way.", "At a charge of −1, it has 4 S at 2.37 Å and 2 Mo at 2.79 to 2.83 Å, where Mo had 6 S at 2.40 Å (of which 2 S are now 2.91 Å away), and lies 0.5 Å off the site. At a charge of −2, with one unpaired electron and 49% of the atoms' spin on two Mo, it has 4 S at 2.35 to 2.38 Å and 2 Mo at 2.81 Å, where Mo had 6 S at 2.40 Å (of which 2 S are now 2.92 Å away), and lies 0.6 Å off the site. At a charge of 0, with one unpaired electron and 60% of the atoms' spin on two Mo, it has 4 S at 2.35 to 2.39 Å and 2 Mo at 2.83 Å, where Mo had 6 S at 2.40 Å (of which 2 S are now 2.90 Å away), and lies 0.5 Å off the site. At a charge of +1, it has 5 S at 2.37 to 2.87 Å and 2 Mo at 2.83 to 2.87 Å, where Mo had 6 S at 2.40 Å (of which 1 S is now 2.92 Å away), and lies 0.5 Å off the site.", "At a charge of 0 the defect can capture an electron from the conduction-band bottom, which frees 0.75 eV. The atoms then move, by 1.3 amu^½ Å in mass-weighted distance, and give 0.06 eV to phonons, so the emission peaks at 0.69 eV. They relax too little within the cell for the phonons' energy to be told from noise, but by a classical estimate the band is 0.13 eV wide at half its height at 300 K. As it came, that energy is 31 meV, for a Huang–Rhys factor of 2.0, which is only for information. The two states' parabolas cross 2.0 eV up, which is the classical barrier to capture without light. Any error in HSE06's gap passes into these energies. This isn't the light of a transition within Au's own d or f shells, which wasn't calculated. With so little relaxation the barrier can't be told from noise either. In our tests of an earlier version of this method in GaN, emission peaks were 0.15 to 0.9 eV too low, or 4 to 26% of its gap.", "Each layer's mean position in its plane was held, since in a supercell one defect can make whole layers slide, as it couldn't in a large crystal. Where Au has a partly filled d or f shell, its levels are less sure, since r²SCAN misplaces such a shell. The spin isn't settled, since in the first supercell, with two unpaired electrons the charge of −1 lies only about 0.04 eV higher than with none. No sure result came of the search for a distortion that traps a hole at a charge of −3, so a lower state at a charge of −2 may have been missed.", "These numbers aren't settled, and are only for information. With the Fermi level at the valence-band top, the formation energy came out at 7.64 eV at a charge of −3.", "The level (+1/0) lies inside r²SCAN's own valence band, and would leave the gap if it moved with that edge to HSE06's.", "The chemical potentials rest on energies at 0 K in r²SCAN+rVV10, by our DFT code, of the elements, the host and any competing phases, each relaxed within its symmetry and searched for lower magnetic states in small cells. Those phases were picked from lists of known and predicted crystals by earlier calculations and learned potentials' estimates, so one may have been missed. Unmeasured cells that seem to be only the host with a little of the guest weren't counted.", "The potentials depend on a compound of which our lists have no measured structure. If it isn't really so stable, the defect would usually cost less."], "on HSE06": ["Our DFT code then relaxed the perfect cell and eight of the defect's structures in HSE06, on the same lattice but without dispersion forces. The perfect cell's atoms moved by up to 0.02 Å, which gained 0.14 eV, and the defect's structures were given the same moves beforehand. The valence-band top and the gap of 1.35 eV are HSE06's by our DFT code for the crystal's own cell, whose atoms were relaxed likewise, but on a k-mesh and with its symmetry kept. That narrowed the gap by 0.13 eV.", "At each structure's end our DFT code searched for a lower electronic state, with the net spin free. The atoms were held in that search, so it can miss a state that is lower only once they have moved. At a charge of −3 it found a state 0.06 eV lower, with a net moment of 2.0 μB, which isn't counted, since a carrier is in a band or a wide orbital there, which gains too much by exchange with itself in so small a cell.", "At a charge of −1 the defect was also relaxed from the structure and spin that it has in DD-RSH-CAM, which gave no clearly lower state that it holds tightly.", "With r²SCAN+rVV10, VASP also relaxed the states that are stable or nearly so in a larger supercell, of 114 atoms whose images lie 13.8 Å apart, and corrected them likewise. That changed their energies by +0.23 eV at +1, +0.16 eV at 0, +0.14 eV at −1, +0.02 eV at −2 and −0.14 eV at −3. In that cell they and the perfect crystal were last relaxed with four k-points in place of one, which by itself changed their energies by up to 0.05 eV. HSE06 wasn't run in that cell, and its energies at those charges are given the same changes. A still larger cell might move a level by up to as much again, either way. Any other charge takes the change of the nearest one that was repeated.", "As the Fermi level rises through the gap, the defect's charge goes from +1 to 0, then −1, then −2. (+1/0) lies 0.03 eV above the valence-band top and 1.32 eV below the conduction-band bottom. (0/−1) lies 0.61 eV above the valence-band top and 0.74 eV below the conduction-band bottom. (−1/−2) lies 0.97 eV above the valence-band top and 0.38 eV below the conduction-band bottom.", "Counting from the valence-band top, the study from r²SCAN+rVV10's energies, in HSE06's gap of 1.48 eV on r²SCAN's structure, has (+1/0) at 0.18 eV; (0/−1) at 0.73 eV; (−1/−2) at 1.13 eV.", "At a charge of −1, it has 4 S at 2.35 Å and 2 Mo at 2.80 to 2.83 Å, where Mo had 6 S at 2.39 Å (of which 2 S are now 2.91 Å away), and lies 0.6 Å off the site. At a charge of 0, with one unpaired electron and 57% of the atoms' spin on two Mo, it has 4 S at 2.34 to 2.37 Å and 2 Mo at 2.83 Å, where Mo had 6 S at 2.39 Å (of which 2 S are now 2.90 Å away), and lies 0.5 Å off the site. At a charge of −2, with one unpaired electron and 45% of the atoms' spin on two Mo, it has 4 S at 2.33 to 2.35 Å and 2 Mo at 2.80 to 2.82 Å, where Mo had 6 S at 2.39 Å (of which 2 S are now 2.92 Å away), and lies 0.6 Å off the site. At a charge of +1, it has 5 S at 2.35 to 2.86 Å and 1 Mo at 2.83 Å, where Mo had 6 S at 2.39 Å (of which 1 S is now 2.91 Å away), and lies 0.5 Å off the site.", "The defect's own relaxation in HSE06 gained 0.02 eV at +1, 0.01 eV at 0, 0.01 eV at −1, 0.01 eV at −2 and 0.01 eV at −3.", "At a charge of 0 the defect can capture an electron from the conduction-band bottom, which frees 0.74 eV. The atoms then move, by 1.6 amu^½ Å in mass-weighted distance, and give 0.08 eV to phonons, so the emission peaks at 0.66 eV. By the forces that set off that motion, the phonons' mean energy is 29 meV, and so the Huang–Rhys factor is 2.9. That makes the band 0.12 eV wide at half its height in the cold, and 0.16 eV at 300 K. The two states' parabolas cross 1.3 eV up, which is the classical barrier to capture without light. Any error in HSE06's gap passes into these energies. Stiff modes rule the phonons' mean energy, so the Huang–Rhys factor is a lower bound. This isn't the light of a transition within Au's own d or f shells, which wasn't calculated. This hybrid's light, as it's calculated here, wasn't checked against measurement.", "Each layer's mean position in its plane was held, since in a supercell one defect can make whole layers slide, as it couldn't in a large crystal. Where Au has a partly filled d or f shell, its levels are less sure, since its starting structures and spins come from semilocal functionals, and a hybrid too can misplace such a shell. No sure result came of the search for a distortion that traps a hole at a charge of −3, so a lower state at a charge of −2 may have been missed.", "The level (+1/0) lies so near the valence-band top that the charge +1 may not be stable."], "on DD-RSH-CAM": ["Our DFT code then relaxed the perfect cell and eight of the defect's structures in DD-RSH-CAM, on the same lattice but without dispersion forces. The perfect cell's atoms moved by up to 0.02 Å, which gained 0.14 eV, and the defect's structures were given the same moves beforehand. The valence-band top and the gap of 1.38 eV are DD-RSH-CAM's by our DFT code for the crystal's own cell, whose atoms were relaxed likewise, but on a k-mesh and with its symmetry kept. That narrowed the gap by 0.11 eV. DD-RSH-CAM's share of exact exchange falls from 100% at short range to 8% at long range, which is the inverse of the crystal's electronic permittivity, and is half way between at 0.3 Å. Where a band edge is made of d levels whose shell isn't full, DD-RSH-CAM's gap can be far too wide: by 1 to 3 eV in the monoxides from MnO to NiO (Liu et al., 2020, J. Phys.: Condens. Matter 32, 015502). In our tests it is 0.7 eV too wide in TiO₂, whose shell is empty, and in LiCoO₂, whose cobalt has no moment, it is 6.5 eV where HSE06 gives 4.2.", "At each structure's end our DFT code searched for a lower electronic state, with the net spin free. The atoms were held in that search, so it can miss a state that is lower only once they have moved. At a charge of −1 the state that counts is that search's, with opposed moments and no net spin, and lies 0.04 eV below the state with no net spin from which the search began, which is part of its gain on relaxing.", "At a charge of −1 the defect was also relaxed from the structure and spin that it has in HSE06, which gave no clearly lower state that it holds tightly.", "With r²SCAN+rVV10, VASP also relaxed the states that are stable or nearly so in a larger supercell, of 114 atoms whose images lie 13.8 Å apart, and corrected them likewise. That changed their energies by +0.23 eV at +1, +0.16 eV at 0, +0.14 eV at −1, +0.02 eV at −2 and −0.14 eV at −3. In that cell they and the perfect crystal were last relaxed with four k-points in place of one, which by itself changed their energies by up to 0.05 eV. DD-RSH-CAM wasn't run in that cell, and its energies at those charges are given the same changes. A still larger cell might move a level by up to as much again, either way. Any other charge takes the change of the nearest one that was repeated.", "As the Fermi level rises through the gap, the defect's charge goes from +1 to 0, then −1, then −2. (+1/0) lies 0.05 eV above the valence-band top and 1.33 eV below the conduction-band bottom. (0/−1) lies 0.59 eV above the valence-band top and 0.79 eV below the conduction-band bottom. (−1/−2) lies 1.02 eV above the valence-band top and 0.36 eV below the conduction-band bottom.", "Counting from the valence-band top, the study from r²SCAN+rVV10's energies, in HSE06's gap of 1.5 eV, has (+1/0) at 0.18 eV; (0/−1) at 0.73 eV; (−1/−2) at 1.13 eV. That puts (+1/0) 1.29 eV, (0/−1) 0.75 eV and (−1/−2) 0.35 eV below HSE06's conduction-band bottom.", "At a charge of −1, it has 4 S at 2.36 Å and 2 Mo at 2.80 to 2.84 Å, where Mo had 6 S at 2.39 Å (of which 2 S are now 2.91 Å away), and lies 0.5 Å off the site. At a charge of 0, with one unpaired electron and 55% of the atoms' spin on two Mo, it has 4 S at 2.35 to 2.38 Å and 2 Mo at 2.84 Å, where Mo had 6 S at 2.39 Å (of which 2 S are now 2.90 Å away), and lies 0.5 Å off the site. At a charge of −2, with one unpaired electron and 44% of the atoms' spin on two Mo, it has 4 S at 2.34 to 2.36 Å and 2 Mo at 2.80 to 2.83 Å, where Mo had 6 S at 2.39 Å (of which 2 S are now 2.92 Å away), and lies 0.6 Å off the site. At a charge of +1, it has 5 S at 2.36 to 2.87 Å and 1 Mo at 2.84 Å, where Mo had 6 S at 2.39 Å (of which 1 S is now 2.92 Å away), and lies 0.5 Å off the site.", "The defect's own relaxation in DD-RSH-CAM gained 0.01 eV at +1, 0.01 eV at 0, 0.04 eV at −1, 0.01 eV at −2 and 0.01 eV at −3.", "At a charge of 0 the defect can capture an electron from the conduction-band bottom, which frees 0.79 eV. The atoms then move, by 1.6 amu^½ Å in mass-weighted distance, and give 0.04 eV to phonons, so the emission peaks at 0.74 eV. They relax too little within the cell for the phonons' energy to be told from noise, but by a classical estimate the band is 0.11 eV wide at half its height at 300 K. As it came, that energy is 29 meV, for a Huang–Rhys factor of 1.4, which is only for information. The two states' parabolas cross 3.3 eV up, which is the classical barrier to capture without light. Any error in DD-RSH-CAM's gap passes into these energies. This isn't the light of a transition within Au's own d or f shells, which wasn't calculated. With so little relaxation the barrier can't be told from noise either. This hybrid's light, as it's calculated here, wasn't checked against measurement.", "Each layer's mean position in its plane was held, since in a supercell one defect can make whole layers slide, as it couldn't in a large crystal. Where Au has a partly filled d or f shell, its levels are less sure, since its starting structures and spins come from semilocal functionals, and a hybrid too can misplace such a shell. No sure result came of the search for a distortion that traps a hole at a charge of −3, so a lower state at a charge of −2 may have been missed.", "The level (+1/0) lies so near the valence-band top that the charge +1 may not be stable."]}, "run_times": ["HSE06 single point, with a search for lower states, in our DFT code (54 atoms): 173 s on 8 vCPUs (AMD EPYC).", "HSE06 relaxation, with a search for lower states, in our DFT code (54 atoms): 100 s on 8 vCPUs (AMD EPYC).", "HSE06 band edges of the host in our DFT code, 2 runs (6 atoms): 11 to 12 s each on 16 vCPUs (AMD EPYC, Intel Xeon).", "HSE06 relaxation of the host's own cell in our DFT code (6 atoms): 13 s on 8 vCPUs (AMD EPYC).", "HSE06 relaxation, with a search for lower states, in our DFT code, 8 runs (54 atoms): 18 to 41 s each on one H200.", "DD-RSH-CAM single point, with a search for lower states, in our DFT code (54 atoms): 247 s on 8 vCPUs (AMD EPYC).", "DD-RSH-CAM relaxation, with a search for lower states, in our DFT code (54 atoms): 138 s on 8 vCPUs (AMD EPYC).", "DD-RSH-CAM band edges of the host in our DFT code, 2 runs (6 atoms): 12 to 15 s each on 16 vCPUs (AMD EPYC, Intel Xeon).", "DD-RSH-CAM relaxation of the host's own cell in our DFT code (6 atoms): 11 s on 8 vCPUs (AMD EPYC).", "DD-RSH-CAM relaxation, with a search for lower states, in our DFT code, 8 runs (54 atoms): 28 to 80 s each on one H200.", "HSE06 single point, with a search for lower states, in our DFT code (54 atoms): 13 s on one H200.", "DD-RSH-CAM single point, with a search for lower states, in our DFT code (54 atoms): 24 s on one H200.", "HSE06 single point of a reference in our DFT code, 2 runs (1 atoms): 9 to 11 s each on 8 vCPUs (AMD EPYC).", "r²SCAN+rVV10 single point, with a search for lower states, in our DFT code, 5 runs (54 atoms): 63 to 124 s each on 8 vCPUs (AMD EPYC).", "r²SCAN+rVV10 single point of a reference in our DFT code, 2 runs (1 atoms): 4 s each on 8 vCPUs (AMD EPYC).", "G₀W₀ of the host in our DFT code (6 atoms): 5 s on 32 vCPUs (AMD EPYC).", "G₀W₀ of a doped supercell in our DFT code, 2 runs (54 atoms): 57 to 170 s each on 16 vCPUs (AMD EPYC)."]}